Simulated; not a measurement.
{"formula": "ScTi5In2", "space_group": "Amm2", "property": "electric field gradients and quadrupole couplings", "method": {"name": "r²SCAN", "program": "dft", "known_error": "In our tests on 74 crystals, none a known magnet or with a U, 83 quadrupole couplings lay typically 10% from the measured ones, but small ones can be far off, and in four salts with nearly degenerate d orbitals Fe's Mössbauer splittings were mostly 1.6 to 3 times too large."}, "notes": ["The gradients are for atoms at rest. Vzz is the tensor's principal value of largest size. A coupling is the size of eQVzz/h, for the isotope's tabulated quadrupole moment Q (Stone, IAEA, INDC(NDS)-0833, 2021). A site's number counts its element's sites in the structure's order.", "Spin–orbit coupling is left out, which can move the gradients at and beside In. In our tests it moved some heavy elements' by next to nothing, and Bi's in Bi₂Se₃ by over half.", "The gradients are those of the magnetic state, whose order, uneven filling of the orbitals or slight distortion can give a site a gradient or an asymmetry that the structure's symmetry forbids. Where it makes a site's atoms differ, the largest is given. An NQR line leaves out the hyperfine field of that order, which would split it.", "The remaining notes are on the crystal's structure and ground state.", "r²SCAN can give a metal moments that are too large, or that the real one lacks, and can choose the wrong order."], "caution": "Some of these results are doubtful; see the notes after them.", "values": {"sites": {"Sc": {"Vzz_1e21_V_per_m2": -0.95, "asymmetry": 0.42, "isotope": "45Sc", "quadrupole_coupling_size_MHz": 5.05, "highest_NQR_line_MHz": 1.06}, "Ti1": {"Vzz_1e21_V_per_m2": 1.33, "asymmetry": 0.96, "isotope": "49Ti", "quadrupole_coupling_size_MHz": 7.95, "highest_NQR_line_MHz": 1.53}, "Ti2": {"Vzz_1e21_V_per_m2": -1.14, "asymmetry": 0.88, "isotope": "49Ti", "quadrupole_coupling_size_MHz": 6.83, "highest_NQR_line_MHz": 1.34}, "Ti3": {"Vzz_1e21_V_per_m2": 0.92, "asymmetry": 0.08, "isotope": "49Ti", "quadrupole_coupling_size_MHz": 5.5, "highest_NQR_line_MHz": 1.18}, "In1": {"Vzz_1e21_V_per_m2": -1.07, "asymmetry": 0.79, "Vzz_axis": "along b (towards a neighbouring Sc)", "isotope": "115In", "quadrupole_coupling_size_MHz": 19.9, "highest_NQR_line_MHz": 3.15}, "In2": {"Vzz_1e21_V_per_m2": -2.07, "asymmetry": 0.91, "Vzz_axis": "along b (towards a neighbouring Ti)", "isotope": "115In", "quadrupole_coupling_size_MHz": 38.6, "highest_NQR_line_MHz": 5.98}}}, "structure": {"cell": {"a": 4.876, "b": 5.913, "c": 10.791}, "sites": [["Sc", "2a", 0, 0, 0], ["Ti", "2b", 0.5, 0, 0.3562], ["Ti", "4d", 0, 0.237, 0.2518], ["Ti", "4e", 0.5, 0.2594, 0.611], ["In", "2a", 0, 0, 0.5122], ["In", "2b", 0.5, 0, 0.8462]], "relaxed_in": "r²SCAN", "starting_structure": "a calculated one from the Open Quantum Materials Database"}, "ground_state": {"method": "r²SCAN", "program": "dft", "energy_above_hull_meV_per_atom": 39, "magnetic_order": "ferromagnetic"}, "notes_on_the_results": {"notes": ["By Löwdin's projections, In1's p orbital along the axis of Vzz holds 1.00 electrons, and the two across it 1.03 each on average; In2's p orbital along the axis of Vzz holds 1.01 electrons, and the two across it 1.01 each on average. These counts move charge from anions to cations, so they compare only between sites with like neighbours, and to about 0.03 electron. In our tests an imbalance of under 0.2 electron followed the gradient poorly.", "At Sc, Ti1, Ti2 and Ti3, a coarser mesh of k-points may change the gradient by up to a quarter, or by 0.04 × 10²¹ V/m² where it is small.", "Where the asymmetry is near 1, Vzz's sign and axis say little.", "The remaining notes are on the crystal's structure and ground state.", "The search of magnetic orders also led to another form, with space group Pm and 19.34 Å³ per atom, which is 8 meV per atom lower, and which the energy above the hull doesn't count."]}, "run_times": {"this_property": ["r²SCAN single point with electric field gradients, 2 runs (8 atoms, spin-polarised): 71 s (1,188 k-points) and 2.3 min (2,600 k-points) on 16 vCPUs (AMD EPYC).", "r²SCAN single point (8 atoms, 576 k-points, spin-polarised): 51 s on 16 vCPUs (AMD EPYC).", "Together these used 70 vCPU-minutes."]}}